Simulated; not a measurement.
{"formula": "C8H9FN6O", "space_group": "P-1", "property": "electric field gradients and quadrupole couplings", "method": {"name": "r²SCAN+rVV10", "program": "dft", "known_error": "In our tests on 74 crystals, 83 quadrupole couplings of various elements lay typically 10% from the measured ones, and within 25% four times in five, though small ones can be far off."}, "notes": ["The gradients are for atoms at rest. Vzz is the tensor's principal value of largest size. A coupling is the size of eQVzz/h, for the isotope's tabulated quadrupole moment Q (Stone, IAEA, INDC(NDS)-0833, 2021). A site's number counts its element's sites in the structure's order.", "Our tests had no ²H, and no ¹⁴N in a molecule. Where water or a CH₃, NH₃ or NH₄ group turns, a measured coupling is an average, and can be far smaller.", "The remaining notes are on the crystal's structure and ground state.", "In a crystal of molecules, the gap in r²SCAN+rVV10 was typically 35 to 45% narrower than by G₀W₀ in our tests."], "caution": "Some of these results are doubtful; see the notes after them.", "structure": {"cell": {"a": 6.359, "b": 7.028, "c": 11.344, "alpha": 112.03, "beta": 103.77, "gamma": 94.97}, "sites": [["C", "2i", 0.0392, 0.2837, 0.1968], ["C", "2i", 0.0357, 0.7905, 0.3062], ["C", "2i", 0.0996, 0.3115, 0.3252], ["C", "2i", 0.182, 0.8101, 0.8835], ["C", "2i", 0.2569, 0.28, 0.8749], ["C", "2i", 0.3075, 0.3339, 0.6908], ["C", "2i", 0.2757, 0.8131, 0.6967], ["C", "2i", 0.4017, 0.3399, 0.8155], ["H", "2i", 0.0096, 0.7292, 0.5253], ["H", "2i", 0.1282, 0.8322, 0.0599], ["H", "2i", 0.269, 0.3679, 0.3879], ["H", "2i", 0.318, 0.2803, 0.9726], ["H", "2i", 0.3062, 0.8686, 0.465], ["H", "2i", 0.3504, 0.9354, 0.337], ["H", "2i", 0.4078, 0.3811, 0.6373], ["H", "2i", 0.3903, 0.9555, 0.0715], ["H", "2i", 0.4226, 0.6145, 0.137], ["O", "2i", 0.4122, 0.8459, 0.6398], ["N", "2i", 0.0395, 0.2179, 0.8178], ["N", "2i", 0.0924, 0.2691, 0.6292], ["N", "2i", 0.0566, 0.7365, 0.6225], ["N", "2i", 0.2394, 0.8603, 0.0136], ["N", "2i", 0.2515, 0.8604, 0.3709], ["N", "2i", 0.3334, 0.8517, 0.8274], ["F", "2i", 0.1879, 0.3336, 0.141]], "relaxed_in": "r²SCAN+rVV10", "starting_structure": "a measured one from the Crystallography Open Database"}, "values": {"sites": {"C1": {"Vzz_1e21_V_per_m2": 4.77, "asymmetry": 0.26}, "C2": {"Vzz_1e21_V_per_m2": 2.44, "asymmetry": 0.12}, "C3": {"Vzz_1e21_V_per_m2": -2.6, "asymmetry": 0.77}, "C4": {"Vzz_1e21_V_per_m2": 2.89, "asymmetry": 0.29}, "C5": {"Vzz_1e21_V_per_m2": 4.05, "asymmetry": 0.52}, "C6": {"Vzz_1e21_V_per_m2": 3.75, "asymmetry": 0.51}, "C7": {"Vzz_1e21_V_per_m2": 2.26, "asymmetry": 0.81}, "C8": {"Vzz_1e21_V_per_m2": 1.92, "asymmetry": 0.07}, "H1": {"Vzz_1e21_V_per_m2": 2.04, "asymmetry": 0.28, "isotope": "2H", "quadrupole_coupling_size_MHz": 0.141, "highest_NQR_line_MHz": 0.116}, "H2": {"Vzz_1e21_V_per_m2": 3.05, "asymmetry": 0.18, "isotope": "2H", "quadrupole_coupling_size_MHz": 0.211, "highest_NQR_line_MHz": 0.167}, "H3": {"Vzz_1e21_V_per_m2": 2.83, "asymmetry": 0.1, "isotope": "2H", "quadrupole_coupling_size_MHz": 0.196, "highest_NQR_line_MHz": 0.151}, "H4": {"Vzz_1e21_V_per_m2": 2.78, "asymmetry": 0.04, "isotope": "2H", "quadrupole_coupling_size_MHz": 0.192, "highest_NQR_line_MHz": 0.146}, "H5": {"Vzz_1e21_V_per_m2": 3.19, "asymmetry": 0.2, "isotope": "2H", "quadrupole_coupling_size_MHz": 0.221, "highest_NQR_line_MHz": 0.177}, "H6": {"Vzz_1e21_V_per_m2": 3.27, "asymmetry": 0.18, "isotope": "2H", "quadrupole_coupling_size_MHz": 0.226, "highest_NQR_line_MHz": 0.18}, "H7": {"Vzz_1e21_V_per_m2": 2.8, "asymmetry": 0.06, "isotope": "2H", "quadrupole_coupling_size_MHz": 0.193, "highest_NQR_line_MHz": 0.148}, "H8": {"Vzz_1e21_V_per_m2": 2.79, "asymmetry": 0.19, "isotope": "2H", "quadrupole_coupling_size_MHz": 0.193, "highest_NQR_line_MHz": 0.154}, "H9": {"Vzz_1e21_V_per_m2": 2.95, "asymmetry": 0.06, "isotope": "2H", "quadrupole_coupling_size_MHz": 0.204, "highest_NQR_line_MHz": 0.156}, "O": {"Vzz_1e21_V_per_m2": -12.6, "asymmetry": 0.82, "isotope": "17O", "quadrupole_coupling_size_MHz": 7.83, "highest_NQR_line_MHz": 2.13}, "N1": {"Vzz_1e21_V_per_m2": -7.61, "asymmetry": 0.17, "Vzz_axis": "at 55° to its shortest bond (to C)", "isotope": "14N", "quadrupole_coupling_size_MHz": 3.76, "highest_NQR_line_MHz": 2.98}, "N2": {"Vzz_1e21_V_per_m2": -7.09, "asymmetry": 0.24, "Vzz_axis": "at 56° to its shortest bond (to C)", "isotope": "14N", "quadrupole_coupling_size_MHz": 3.5, "highest_NQR_line_MHz": 2.84}, "N3": {"Vzz_1e21_V_per_m2": -4.97, "asymmetry": 0.82, "Vzz_axis": "at 89° to the line to its nearest atom, an H", "isotope": "14N", "quadrupole_coupling_size_MHz": 2.46, "highest_NQR_line_MHz": 2.35}, "N4": {"Vzz_1e21_V_per_m2": -6.06, "asymmetry": 0.49, "Vzz_axis": "at 86° to the line to its nearest atom, an H", "isotope": "14N", "quadrupole_coupling_size_MHz": 2.99, "highest_NQR_line_MHz": 2.61}, "N5": {"Vzz_1e21_V_per_m2": -7.5, "asymmetry": 0.32, "Vzz_axis": "at 85° to the line to its nearest atom, an H", "isotope": "14N", "quadrupole_coupling_size_MHz": 3.71, "highest_NQR_line_MHz": 3.08}, "N6": {"Vzz_1e21_V_per_m2": -6.42, "asymmetry": 0.82, "Vzz_axis": "at 61° to its shortest bond (to C)", "isotope": "14N", "quadrupole_coupling_size_MHz": 3.17, "highest_NQR_line_MHz": 3.03}, "F": {"Vzz_1e21_V_per_m2": 28.3, "asymmetry": 0.07}}}, "ground_state": {"method": "r²SCAN+rVV10", "program": "dft", "energy_above_hull_meV_per_atom": 184, "magnetic_order": "none"}, "notes_on_the_results": {"notes": ["By Löwdin's projections, N1's p orbital along the axis of Vzz holds 1.58 electrons, and the two across it 1.19 each on average; N2's p orbital along the axis of Vzz holds 1.55 electrons, and the two across it 1.21 each on average; N5's p orbital along the axis of Vzz holds 1.67 electrons, and the two across it 1.29 each on average. These counts move charge from anions to cations, so they compare only between sites with like neighbours, and to about 0.03 electron. In our tests such counts followed large changes of a gradient, but not always those of about 10%.", "Where the asymmetry is near 1, Vzz's sign and axis say little.", "The remaining notes are on the crystal's structure and ground state.", "The crystal's relaxation moved far from the starting structure.", "Its volume ends 9% smaller than in the measured structure from which it began. The calculation leaves out thermal and zero-point expansion."]}, "run_times": {"this_property": ["r²SCAN+rVV10 single point with electric field gradients (50 atoms, 96 k-points): 12 s on 16 vCPUs (AMD EPYC).", "r²SCAN+rVV10 single point (50 atoms, 96 k-points): 27 s on 16 vCPUs (AMD EPYC).", "Together these used 10 vCPU-minutes."]}}